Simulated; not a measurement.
{"material": "amorphous Ge₅₀S₃₅Te₁₅", "nominal_atomic_percent": {"Ge": 50.0, "S": 35.0, "Te": 15.0}, "how_its_cells_were_made": "A learned potential (a NEP) cooled 6 melts of about 100 atoms (starting temperature 1200 K) at 0.7 K/ps, under 0.3 GPa, and another, PET-MAD, annealed them. VASP, in r²SCAN+rVV10 without spin, then relaxed each glass's atoms and volume at 0 K. The melts were cooled under a load, which was chosen to bring six trial glasses near their measured densities. So fast a quench leaves more disorder than a real glass has, and the composition may really crystallise or unmix.", "cells": 6, "density": {"method": "The volume that VASP's r²SCAN+rVV10 gave after the learned potential's quench.", "known_error": "It was about 4% under the measured density in 32 chalcogenide glasses and films.", "g_per_cm3": 4.33}, "thermal_conductivity": {"method": "Calculated by the harmonic theory of Allen and Feldman, in r²SCAN+rVV10 without spin, by our plane-wave PAW DFT code. That relaxed each cell's atoms again at its volume, to 0.003 eV/Å, and found its force constants by perturbation theory, at 300 eV and Γ. They were interpolated to 4×4×4 wavevectors, with the long-ranged forces of the Born charges. Those forces are left out in cells 2 and 4, where the filled and empty levels at that k-point, which may be a defect's, lie within 0.5 eV, and the levels there are smeared by 0.05 eV. A mode's diffusivity sums its couplings to the others by the heat flux, and we gave that sum's delta function a Gaussian's standard deviation of 0.47 to 0.49 meV, which is four spacings of the lower half of the modes. The modes have Bose–Einstein statistics, and the structure is frozen at every temperature. Anharmonicity, the long free paths of sound waves, any electrons' heat and a film's interfaces are left out.", "known_error": "It usually reads low, and it failed its check on changes. For about 35 chalcogenide glasses and films at room temperature, it gave a median of about 0.75 of the measured value, and 0.6 to 1.15 for eight in ten. Most bulk selenides read about 0.7, as did Ge₂Sb₂Te₅, the best-measured film, while one laboratory's films and two Te-rich glasses mostly read high. It followed the changes among bulk Ge–Ga–Se glasses, but among like tellurides it did worse than assuming none. Other temperatures are unchecked, and many such glasses soften or crystallise below 600 K.", "numerical_tests": "In tests on about ten chalcogenide cells, another k-point moved the value at 300 K by up to 4%, and the recommended 500 eV by about 1% at most. Leaving out the Born charges' forces lowered it by 2 to 6%. VASP's force constants, with our own sum, gave 7% more in one cell. Twice the atoms moved GeSe₂'s by −1 ± 3%.", "at_300_k_w_per_m_k": 0.209, "its_standard_error_over_the_cells": 0.004, "by_cell_at_300_k_w_per_m_k": {"1": 0.189, "2": 0.216, "3": 0.218, "4": 0.209, "5": 0.213, "6": 0.21}, "thermal_diffusivity_at_300_k_mm2_per_s": 0.138, "by_temperature_w_per_m_k": {"100 K": 0.179, "150 K": 0.196, "200 K": 0.203, "250 K": 0.207, "300 K": 0.209, "400 K": 0.211, "500 K": 0.213, "600 K": 0.213}}, "minimum_thermal_conductivity": {"method": "Cahill and Pohl's formula, for comparison, with the speeds of sound from Voigt's averages of VASP's r²SCAN+rVV10 elastic constants. For those a learned potential proposed how the ions follow a strain.", "known_error": "It reads high. For about 35 chalcogenides, the value at 300 K was a median 1.3 times the measured one, and 1.1 to 2.1 for eight in ten. Such cells' Young's moduli average about 14% under the measured ones, so the speeds are probably a little low.", "longitudinal_and_transverse_speeds_km_per_s": [3.11, 1.76], "at_300_k_w_per_m_k": 0.41, "at_high_temperature_w_per_m_k": 0.42}, "thermodynamics": {"method": "Our harmonic sums over the same r²SCAN+rVV10 modes of our DFT code, at constant volume.", "known_error": "They weren't checked against measurements. They leave out anharmonicity, expansion, the glass transition and the configurational entropy.", "heat_capacity_j_per_g_k": {"100 K": 0.238, "150 K": 0.293, "200 K": 0.323, "250 K": 0.339, "300 K": 0.349, "400 K": 0.359, "500 K": 0.364, "600 K": 0.367}, "vibrational_entropy_at_300_k_j_per_k_and_mole_of_atoms": 36.8, "zero_point_energy_mev_per_atom": 31.3}, "vibrations": {"method": "Our sums over the same harmonic r²SCAN+rVV10 modes and Allen–Feldman diffusivities of our DFT code, with the cells pooled. A participation ratio is 1 where all atoms share a mode's energy equally.", "known_error": "They weren't checked against measurements. In four cells of various glasses, VASP's wavenumbers agreed within about 5 cm⁻¹ (root mean square). So small a cell describes the lowest band poorly, and overstates a localised mode's participation ratio.", "columns": ["per cent of the modes", "their mean diffusivity in mm²/s", "per cent of the conductivity at 300 K", "their mean participation ratio at Γ", "per cent of the infrared intensity at Γ, by the Born charges of cells 1, 3, 5 and 6"], "by_wavenumber_per_cm": {"0 to 50": [9.9, 0.392, 30.0, 0.35, 2.6], "50 to 100": [23.5, 0.211, 38.0, 0.43, 6.8], "100 to 150": [18.3, 0.126, 17.4, 0.37, 11.2], "150 to 200": [13.5, 0.067, 6.6, 0.24, 11.0], "200 to 250": [10.1, 0.039, 2.8, 0.14, 10.0], "250 to 300": [10.0, 0.041, 2.8, 0.13, 22.2], "300 to 350": [8.3, 0.033, 1.7, 0.09, 21.7], "350 to 400": [5.9, 0.019, 0.7, 0.06, 13.9], "400 to 450": [0.5, 0.001, 0.0, 0.03, 0.6]}}, "dielectric_response": {"method": "Perturbation theory in r²SCAN+rVV10 by our DFT code, on one shifted k-point, with the ions' part from the harmonic modes at Γ. One soft mode can dominate that part in a cell, so these are medians over cells 1, 3, 5 and 6.", "known_error": "These weren't checked against measurements, and defect levels in a quenched cell's gap can inflate them. In 99 chalcogenide cells the electronic constant was a median 6% above that of a method in VASP, and the static one 9%. In cells 1, 3, 5 and 6, the program warned that the k-points may be too few for this response.", "electronic_dielectric_constant": 12.9, "static_dielectric_constant": 27.7, "mean_born_charges_e": {"Ge": 2.14, "S": -2.29, "Te": -1.74}}, "run_times": ["r²SCAN+rVV10 relaxation, perturbation theory with a field and Allen–Feldman sums in our DFT code, 4 runs (100 atoms): 540 to 714 s each on 16 vCPUs (AMD EPYC).", "r²SCAN+rVV10 relaxation, perturbation theory and Allen–Feldman sums in our DFT code, 2 runs (100 atoms): 592 to 639 s each on 16 vCPUs (AMD EPYC)."]}